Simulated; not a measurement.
{"formula": "YZrGa4", "space_group": "I-4m2", "property": "plasma frequency and Fermi velocity", "method": {"name": "r²SCAN", "program": "The DFT code and BoltzTraP2 26.3.1", "known_error": "In our tests on 28 metals, its plasma frequencies missed the measured ones by 13% in the median and were mostly too high, most of all in the magnets Fe and FeSn, at 1.7 and 2.6 times the measured."}, "notes": ["BoltzTraP2 interpolated the bands from 161 irreducible k-points. The sums over the Fermi surface are at 300 K, without spin–orbit coupling. The plasma frequency is Drude's, unscreened. All electrons are taken to have one mean free path λ, which isn't calculated. Correlations that make electrons heavier are left out."], "values": {"plasma_frequency_eV": 3.64, "rms_fermi_velocity_1e5_m_per_s": 6.37, "resistivity_times_mean_free_path_1e-16_ohm_m2": 24.3, "lowest_plasma_frequency_eV": 2.77, "highest_plasma_frequency_eV": 4.01, "resistivity_times_mean_free_path_along_best_axis_1e-16_ohm_m2": 20.4, "resistivity_times_mean_free_path_along_worst_axis_1e-16_ohm_m2": 39.7}, "structure": {"cell": {"a": 4.022, "c": 14.345}, "sites": [["Y", "2a", 0, 0, 0], ["Zr", "2c", 0, 0.5, 0.25], ["Ga", "4e", 0, 0, 0.4159], ["Ga", "4f", 0, 0.5, 0.6692]], "relaxed_in": "r²SCAN", "starting_structure": "a calculated one from the Alexandria database"}, "ground_state": {"method": "r²SCAN", "program": "dft", "energy_above_hull_meV_per_atom": 70, "magnetic_order": "none"}, "notes_on_the_results": {"notes": ["The plasma frequency is 4.01 eV in the ab plane and 2.77 along c, with a root mean square of 3.64. On their own k-mesh, these sums have 0.24 states per eV and atom at the Fermi level.", "The resistivity times λ is 20.4 × 10⁻¹⁶ Ω m² in the ab plane and 39.7 along c, with a harmonic mean of 24.3."]}, "run_times": {"this_property": ["r²SCAN single point with band energies, 2 runs (6 atoms, 400 k-points): 13 s (bands at 87 k-points) and 17 s (bands at 161 k-points) on 4 vCPUs (Intel Xeon).", "r²SCAN single point with band energies (6 atoms, 400 k-points, bands at 320 k-points): 14 s on 16 vCPUs (Intel Xeon).", "BoltzTraP2, band interpolation and Boltzmann transport, 2 runs (6 atoms): 4 s (3 bands, 87 irreducible k-points) and 4 s (2 bands, 161 irreducible k-points) on 4 vCPUs (AMD EPYC).", "Together these used 6.3 vCPU-minutes."]}}